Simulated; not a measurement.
{"formula": "MnVSe4", "space_group": "C2/m", "property": "electric field gradients and quadrupole couplings", "method": {"name": "r²SCAN+rVV10", "program": "dft", "known_error": "In our tests on 74 crystals, none a known magnet or with a U, 83 quadrupole couplings lay typically 10% from the measured ones, but small ones can be far off, and in four salts with nearly degenerate d orbitals Fe's Mössbauer splittings were mostly 1.6 to 3 times too large."}, "notes": ["The gradients are for atoms at rest. Vzz is the tensor's principal value of largest size. A coupling is the size of eQVzz/h, for the isotope's tabulated quadrupole moment Q (Stone, IAEA, INDC(NDS)-0833, 2021). A site's number counts its element's sites in the structure's order.", "The gradients are those of the magnetic state, whose order, uneven filling of the orbitals or slight distortion can give a site a gradient or an asymmetry that the structure's symmetry forbids. Where it makes a site's atoms differ, the largest is given. An NQR line leaves out the hyperfine field of that order, which would split it.", "The remaining notes are on the crystal's structure and ground state.", "Without a U, r²SCAN+rVV10 can turn an insulating sulfide or selenide with moments into a metal, as r²SCAN did GaV₄S₈ in our tests, though most such metals had no gap in HSE06 either.", "r²SCAN+rVV10 can give a metal moments that are too large, or that the real one lacks, and can choose the wrong order."], "caution": "Some of these results are doubtful; see the notes after them.", "values": {"sites": {"Mn": {"Vzz_1e21_V_per_m2": 1.61, "asymmetry": 0.3, "isotope": "55Mn", "quadrupole_coupling_size_MHz": 12.9, "highest_NQR_line_MHz": 3.8}, "V": {"Vzz_1e21_V_per_m2": 3.78, "asymmetry": 0.41, "Vzz_axis": "along b", "isotope": "51V", "quadrupole_coupling_size_MHz": 4.76, "highest_NQR_line_MHz": 1.0}, "Se1": {"Vzz_1e21_V_per_m2": 13.5, "asymmetry": 0.53}, "Se2": {"Vzz_1e21_V_per_m2": -12.1, "asymmetry": 0.26}}}, "structure": {"cell": {"a": 13.204, "b": 3.461, "c": 6.166, "beta": 118.14}, "sites": [["Mn", "2a", 0, 0, 0], ["V", "2d", 0, 0.5, 0.5], ["Se", "4i", 0.1247, 0, 0.455], ["Se", "4i", 0.376, 0, 0.04]], "relaxed_in": "r²SCAN+rVV10", "starting_structure": "a calculated one from the Alexandria database"}, "ground_state": {"method": "r²SCAN+rVV10", "program": "dft", "energy_above_hull_meV_per_atom": 6, "magnetic_order": "ferromagnetic"}, "notes_on_the_results": {"notes": ["By Löwdin's projections, V's d orbitals hold 3.73 electrons, and dxy + dx²−y² − (dxz + dyz)/2 − dz² is +0.18, with z along the axis of Vzz. These counts move charge from anions to cations, so they compare only between sites with like neighbours, and to about 0.03 electron. A positive imbalance makes Vzz more positive, but uneven p orbitals, which aren't counted, often outweigh it.", "At Mn, Se1 and Se2, a coarser mesh of k-points may change the gradient by up to a quarter, or by 0.04 × 10²¹ V/m² where it is small."]}, "run_times": {"this_property": ["r²SCAN+rVV10 single point with electric field gradients, 2 runs (6 atoms, spin-polarised): 57 s (1,536 k-points) and 2.0 min (3,645 k-points) on 16 vCPUs (AMD EPYC).", "r²SCAN+rVV10 single point (6 atoms, 768 k-points, spin-polarised): 45 s on 16 vCPUs (AMD EPYC).", "Together these used 59 vCPU-minutes."]}}